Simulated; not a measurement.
{"formula": "MnWO4", "space_group": "I-4m2", "property": "relaxed structure and formation energy", "method": {"name": "r²SCAN+U (U = 1.7 eV on Mn and 3 eV on W)", "program": "dft", "known_error": "On oxides and halides with a U in our tests, it missed measured formation enthalpies by 0.03 eV per atom and volumes by 1% on average. Its competing phases and elements may have used any of our builds. Put on one zero, their energies agreed within 0.13 meV per atom in nine of ten, but about one magnetic run in fifty ended in another state."}, "notes": ["A learned potential took the relaxation's first steps, and DFT finished it. No distortion of lower symmetry was looked for, except any that an order of spins or orbitals brings, so the crystal may be unstable against one.", "The values with spin–orbit coupling rest on a further run, with no atom moved and the spins started along c. All the others leave it out.", "The hull is built from a list of measured and predicted phases of these elements, in the same method. Most of those were relaxed by a learned potential and then loosely by DFT, which in a few left the potential's cell as it was.", "The energies of the metals with a U, and of O₂, F₂ and Cl₂, each have a shift that is fitted to measured formation enthalpies.", "A label such as O1 counts that element's sites, in the structure's order.", "The formation energy is relative to Mn's fitted energy, W's fitted energy and O₂'s fitted energy.", "The formation energy isn't corrected for spin–orbit coupling.", "r²SCAN+U can choose the wrong magnetic order, or give one to a crystal that really has none."], "caution": "Some of these results are doubtful; see the notes after them.", "values": {"formation_energy_eV_per_atom": -2.132, "energy_above_hull_meV_per_atom": 123, "band_gap_eV": 0.0, "states_at_fermi_level_per_eV_per_atom": 0.04, "unenhanced_sommerfeld_coefficient_mJ_per_K2_per_mol_of_atoms": 0.09, "density_g_per_cm3": 6.27, "volume_Å3_per_atom": 13.36, "magnetic_order": "antiferromagnetic", "kind_of_order_is_decided_in_this_method": true, "net_moment_μB_per_formula_unit": 0.0, "band_gap_with_spin_orbit_eV": 0.0, "states_at_fermi_level_with_spin_orbit_per_eV_per_atom": 0.04, "dimensions_of_bonding": 3, "is_polar": false, "nearest_neighbours_Å": {"W–O": 1.89, "Mn–O": 2.09}, "neighbours": {"Mn": "6 O (4 at 2.09 and 2 at 2.63 Å)", "W": "6 O (2 at 1.89 and 4 at 1.91 Å) [WO₆ octahedron, angles 86 to 94°]", "O1": "2 W at 1.91 Å (173° apart) and 1 Mn at 2.63 Å", "O2": "1 W at 1.89 Å and 2 Mn at 2.09 Å"}, "shortest_distances_of_other_pairs_Å": {"Mn–W": 3.35, "Mn–Mn": 3.82, "W–W": 3.82}, "lowest_mixture_of_other_formulas": [{"formula": "Mn3WO6", "space_group": "R-3", "share_of_atoms": 0.556, "formation_energy_eV_per_atom": -2.126, "structure_is_from": "the Materials Project"}, {"formula": "WO3", "space_group": "Pbcn", "share_of_atoms": 0.444, "formation_energy_eV_per_atom": -2.2, "structure_is_from": "the Materials Project"}], "energy_above_that_mixture_meV_per_atom": 27}, "measured": ["Measured on MnWO4 (huebnerite, P2/c): density 7.12 g/cm³ (natural mineral).", "Measured on MnWO4 (monoclinic, P2/c): density 7.261 g/cm³ (X-ray).", "Measured on MnWO4 (huebnerite, P2/c): density 7.1 g/cm³.", "Measured on MnWO4 (P2/c): formation enthalpy -1306 kJ/mol, or -2.2557 eV/atom (298 K).", "Measured on MnWO4 (monoclinic, P2/c): formation enthalpy -1305 kJ/mol (298 K).", "Measured on MnWO4 (P2/c): formation enthalpy -1305 kJ/mol (powder, 298.15 K).", "Measured on MnWO4 (P2/c): volume 11.50 Å³/atom (diffraction).", "Measured on MnWO4 (P2/c): volume 11.58 Å³/atom (diffraction)."], "structure": {"cell": {"a": 3.816, "c": 11.004}, "sites": [["Mn", "2a", 0, 0, 0], ["W", "2c", 0, 0.5, 0.25], ["O", "4e", 0, 0, 0.2393], ["O", "4f", 0, 0.5, 0.0778]], "relaxed_in": "r²SCAN+U (U = 1.7 eV on Mn and 3 eV on W)", "before_relaxation": {"source": "a calculated one from the Alexandria database", "space_group": "I-4m2", "cell": {"a": 3.882, "c": 11.193}, "sites": [["Mn", "2a", 0, 0, 0], ["W", "2c", 0, 0.5, 0.25], ["O", "4e", 0, 0, 0.2392], ["O", "4f", 0, 0.5, 0.0778]]}}, "notes_on_the_results": {"notes": ["The states at the Fermi level are averaged over about 0.1 eV. Its bands overlap so little that this average may be what gives it most of them, so they and the Sommerfeld coefficient are only rough.", "Through its 6 O, Mn shares edges with 4 W, and corners with 4 Mn (Mn–O–Mn 132°). Through its 6 O, W shares edges with 4 Mn, and corners with 4 W (W–O–W 173°).", "The crystal lies 123 meV per atom above another structure of this formula, a measured one (COD 9013908) in space group P2/c. That structure has a formation energy of −2.255 eV per atom and 11.6 Å³ per atom, and is listed with 12 atoms in its primitive cell. On its own mesh of k-points, that structure's gap is 2.5 eV in r²SCAN+U (a full calculation may find another magnetic order, and a gap that differs by about 1 eV).", "Occupations of the d shells' natural orbitals, out of 1 for each spin, with U = 1.7 eV on Mn and 3 eV on W: Mn, majority 0.99 × 4, 0.98 and minority 0.09, 0.05 × 2, 0.04 × 2; W, 0.40, 0.37, 0.34 × 2, 0.31 in both spins.", "The electrons with a U may settle in several states, and this is the lowest that a search found in this cell.", "Any gap is under 0.05 eV, as the valence and conduction bands touch or nearly do.", "With spin–orbit coupling it has no gap, as the valence and conduction bands overlap by at least 0.02 eV. Without it there is none, as they overlap by at least 0.02 eV. The two overlaps come from different k-points, so a change in them needn't all be the coupling's.", "The crystal comes out as a metal with its U, which suits insulators: a U favours moments, and an order of charges or orbitals that would open a gap can be missed."]}, "run_times": {"relaxation_and_ground_state": ["The learned potential PET-OMat, first guess at the structure, which DFT may not use (6 atoms): 7 s on 4 vCPUs (AMD EPYC).", "r²SCAN+U single point, 11 runs (spin-polarised): from 5 s (6 atoms, 100 k-points) to 19 s (12 atoms, 200 k-points, light settings) on 4 vCPUs (AMD EPYC), summing to 2.0 min.", "r²SCAN+U single point, 2 runs (12 atoms, spin-polarised): 15 s (288 k-points, light settings) and 24 s (600 k-points) on 16 vCPUs (AMD EPYC).", "r²SCAN+U search for the lowest filling of the orbitals, 2 runs (spin-polarised, light settings): 10 s (12 atoms, 3×3×3 k-mesh) and 11 s (6 atoms, 32 k-points) on 4 vCPUs (AMD EPYC).", "r²SCAN+U relaxation (6 atoms, 512 k-points, spin-polarised, 6 steps): 13 s on 16 vCPUs (AMD EPYC).", "r²SCAN+U single point with band energies, 4 runs (12 atoms, 600 k-points, spin-polarised): from 22 s (bands at 15 k-points) to 65 s (bands at 754 k-points) on 16 vCPUs, summing to 2.5 min.", "r²SCAN+U single point with density of states (12 atoms, 162 k-points, 1,296-point k-mesh for the density of states, spin-polarised): 22 s on 16 vCPUs (AMD EPYC).", "r²SCAN+U+SOC single point with density of states (12 atoms, 162 k-points, 1,296-point k-mesh for the density of states): 3.6 min on 16 vCPUs (AMD EPYC).", "r²SCAN+U+SOC single point with band energies (12 atoms, 162 k-points, bands at 13 k-points): 27 s on 16 vCPUs (AMD EPYC).", "Together these used 2.3 vCPU-hours."]}}